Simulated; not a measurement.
{"formula": "CaCr2O4", "space_group": "Pmmn", "property": "effective masses", "method": {"name": "r²SCAN+U without spin–orbit coupling or phonons, as the bare bands' conductivity masses, averaged over each edge's carriers at 300 K", "program": "The DFT code and BoltzTraP2 26.3.1"}, "notes": ["A carrier's mass is the harmonic mean over directions.", "The distance to the next band is the least at one k-point, among the states within 0.1 eV of the edge.", "The moments are held in their order, which a real crystal may have lost at 300 K. Another order, even of nearly the same energy, can halve or double a heavy mass.", "Values are capped at 50 mₑ. A heavier mass is only rough, and the interpolation's noise can make it far too light.", "These masses can depend strongly on the U, and with the same U two codes differed by a quarter in one of our tests. Real carriers in such a crystal may hop as small polarons, which are left out.", "The remaining notes are on the crystal's structure and ground state.", "A real form can lie above another if it is made at high pressure or temperature. DFT can also misrank two forms, as r²SCAN puts rutile above anatase, and hcp Co above bcc.", "In our tests on oxides, the gap in r²SCAN with a U missed measured ones by 0.5 eV on average, and was about as often too wide as too narrow.", "r²SCAN+U can choose the wrong magnetic order, or give one to a crystal that really has none."], "caution": "Some of these results are doubtful; see the notes after them.", "structure": {"origin_choice": 2, "cell": {"a": 5.852, "b": 11.034, "c": 5.075}, "sites": [["Ca", "2a", 0.25, 0.25, 0.1488], ["Ca", "2b", 0.25, 0.75, 0.4619], ["Cr", "4c", 0, 0, 0], ["Cr", "4e", 0.25, 0.0088, 0.5101], ["O", "4e", 0.25, 0.0985, 0.8439], ["O", "4e", 0.25, 0.5881, 0.18], ["O", "8g", 0.0031, 0.6006, 0.6647]], "relaxed_in": "r²SCAN+U (U = 1 eV on Cr)", "starting_structure": "a measured one from the Crystallography Open Database"}, "values": {"electron_mass_mₑ": 3.4, "electron_masses_by_direction_mₑ": {"along a": 1.7, "along c": 3.5, "along b": 41}, "electron_density_of_states_mass_mₑ": 7.9, "effective_density_of_conduction_states_at_300_K_per_cm3": 5.6e+20, "distance_to_the_next_conduction_band_of_its_spin_eV": 0.0, "hole_mass_mₑ": 11, "hole_masses_by_direction_mₑ": {"along a": 4.4, "along c": 22, "along b": "over 50"}, "hole_density_of_states_mass_mₑ": 12, "effective_density_of_valence_states_at_300_K_per_cm3": 1.1e+21, "distance_to_the_next_valence_band_of_its_spin_eV": 0.0}, "ground_state": {"method": "r²SCAN+U", "program": "dft", "energy_above_hull_meV_per_atom": 11, "magnetic_order": "antiferromagnetic"}, "notes_on_the_results": {"notes": ["Holes: 4.42 mₑ along a, 21.7 along c and 110 along b, with a harmonic mean of 10.6. Their density-of-states mass, with all bands and valleys, is 12.5 mₑ. Two bands of one spin meet at the edge.", "The magnetic cell is twice as large as the crystal's primitive cell. That folds the bands, so the next band can be the same one, brought from another wavevector.", "The remaining notes are on the crystal's structure and ground state.", "The crystal lies 11 meV per atom above another structure of this formula, a measured one (COD 2002210) in space group Pnma."], "on_the_method": {"known_error": "We have no test on magnets or on bands as narrow as its electrons' and holes', whose masses depend strongly on the functional and the U, and whose real carriers often hop as small polarons."}}, "run_times": {"this_property": ["r²SCAN+U single point with band energies, 8 runs (56 atoms, 60 k-points, spin-polarised): from 40 s (bands at 1 k-point) to 5.0 min (bands at 160 k-points) on 16 vCPUs (AMD EPYC), summing to 28 min.", "BoltzTraP2, band interpolation and Boltzmann transport (56 atoms, 58 bands, 242 irreducible k-points): 8 s on 4 vCPUs (AMD EPYC).", "Together these used 7.6 vCPU-hours."]}}